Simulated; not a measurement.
{"formula": "CuPdBr6", "space_group": "C2/m", "property": "effective masses", "method": {"name": "r²SCAN+rVV10 without spin–orbit coupling or phonons, as the bare bands' conductivity masses, averaged over each edge's carriers at 300 K", "program": "The DFT code and BoltzTraP2 26.3.1", "known_error": "We have no test on magnets or on bands as narrow as its holes', whose masses depend strongly on the functional, and whose real carriers often hop as small polarons."}, "notes": ["A carrier's mass is the harmonic mean over directions.", "The distance to the next band is the least at one k-point, among the states within 0.1 eV of the edge.", "The moments are held in their order, which a real crystal may have lost at 300 K. Another order, even of nearly the same energy, can halve or double a heavy mass.", "The remaining notes are on the crystal's structure and ground state.", "r²SCAN binds monovalent Cu in halides too weakly against divalent Cu and the metal, by 0.3 to 0.5 eV for each Cu atom in our tests against measurement. So it makes the real CuCl, CuBr and CuI unstable, and halides with less Cu too stable.", "Without a U, the gap in r²SCAN+rVV10 of a compound with moments on an open d shell can be several times too narrow.", "r²SCAN+rVV10 can choose the wrong magnetic order, or give one to a crystal that really has none."], "caution": "Some of these results are doubtful; see the notes after them.", "values": {"electron_mass_mₑ": 1.5, "electron_masses_by_direction_mₑ": {"at 6° from [101]": 0.59, "at 4° from [10−1]": 8.3, "along b": 8.4}, "electron_density_of_states_mass_mₑ": 6.4, "effective_density_of_conduction_states_at_300_K_per_cm3": 4.1e+20, "distance_to_the_next_conduction_band_of_its_spin_eV": 0.0, "hole_mass_mₑ": 3.9, "hole_masses_by_direction_mₑ": {"along [101]": 2.1, "at 2° from [10−1]": 5.7, "along b": 8.4}, "hole_density_of_states_mass_mₑ": 6.7, "effective_density_of_valence_states_at_300_K_per_cm3": 4.4e+20, "distance_to_the_next_valence_band_of_its_spin_eV": 0.0}, "structure": {"cell": {"a": 6.557, "b": 10.718, "c": 6.325, "beta": 102.2}, "sites": [["Cu", "2a", 0, 0, 0], ["Pd", "2c", 0, 0, 0.5], ["Br", "4i", 0.3404, 0, 0.7703], ["Br", "8j", 0.1308, 0.1575, 0.2735]], "relaxed_in": "r²SCAN+rVV10", "starting_structure": "a calculated one from the Alexandria database"}, "ground_state": {"method": "r²SCAN+rVV10", "program": "dft", "energy_above_hull_meV_per_atom": 33, "magnetic_order": "antiferromagnetic"}, "notes_on_the_results": {"notes": ["The gap of these bands, 0.62 eV, is well under HSE06's, 1.38, but HSE06 can overstate the gaps of such compounds, so either may be the nearer.", "The magnetic cell is twice as large as the crystal's primitive cell. That folds the bands, so the next band can be the same one, brought from another wavevector.", "A check of the slopes at some points suggests that the interpolation makes the electrons about 8% too heavy.", "The remaining notes are on the crystal's structure and ground state.", "The crystal's relaxation moved far from the starting structure."]}, "run_times": {"this_property": ["r²SCAN+rVV10 single point with band energies, 7 runs (16 atoms, 96 k-points, spin-polarised): from 21 s (bands at 2 k-points) to 2.7 min (bands at 285 k-points) on 16 vCPUs (Intel Xeon), summing to 10 min.", "BoltzTraP2, band interpolation and Boltzmann transport (16 atoms, 22 bands, 830 irreducible k-points): 34 s on 4 vCPUs (AMD EPYC).", "Together these used 2.7 vCPU-hours."]}}